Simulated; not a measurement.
{"formula": "Cu3VS4", "space_group": "P-43m", "property": "a first look at the phonon spectrum and its stability", "method": {"name": "harmonic phonons in a learned potential, starting from the crystal as relaxed in r²SCAN", "program": "the learned potential PET-OMAD", "settings": {"potential": "PET-OMAD"}, "run_in": "PET-OMAD", "by_quantity": ["standard entropy: PET-OMAD, harmonic, on a structure that the potential relaxed and DFT didn't, at 298 K", "heat capacity: PET-OMAD, harmonic, at constant volume, on a structure that the potential relaxed and DFT didn't, at 298 K", "highest phonon at Γ without LO–TO splitting: PET-OMAD, harmonic, on a structure that the potential relaxed and DFT didn't"], "in_general": "The potential, and not DFT, relaxes the crystal. Force constants come from moving each atom in a supercell. A potential has no electric fields or spins, so the LO–TO splitting is missing. In PET-MAD, 14 of 217 non-magnetic crystals known at room temperature have imaginary modes, and nine in ten of the stable ones' entropies lie within 8% of measured ones (CRC Handbook; Robie and Hemingway, 1995). The potential gives the forces, and no DFT is run. Our own scripts relax the crystal, and find the force constants and frequencies at the calculated wavevectors. phonopy interpolates, and the scripts sum over its modes."}, "notes": ["Dispersion: every mode's frequency in cm⁻¹ along three lines from Γ, in the reciprocal axes of the conventional cell, up to the wave that doubles the primitive cell. A point with * is interpolated."], "values": {"has_no_imaginary_phonon_by_a_learned_potential": true, "lowest_optical_phonon_at_Γ_(negative_if_imaginary)_by_a_learned_potential_in_cm⁻¹": 93, "highest_phonon_at_Γ_without_the_LO_shift_by_a_learned_potential_in_cm⁻¹": 440, "lowest_phonon_among_the_waves_that_double_the_cell_(negative_if_imaginary)_by_a_learned_potential_in_cm⁻¹": 47, "most_imaginary_phonon_(negative_or_0_if_there_is_none)_by_a_learned_potential_in_cm⁻¹": 0, "top_of_the_phonon_spectrum_by_a_learned_potential_in_cm⁻¹": 452, "mean_phonon_frequency_by_a_learned_potential_in_cm⁻¹": 235, "ratio_of_the_lowest_phonon_gap's_upper_edge_to_its_lower_(1_if_there_is_no_gap)_by_a_learned_potential": 1.26, "zero-point_energy_by_a_learned_potential_in_meV_per_atom": 43.7, "vibrational_entropy_at_298_K_by_a_learned_potential_in_J/(K·mol_of_atoms)": 27.6, "harmonic_heat_capacity_at_298_K_by_a_learned_potential_in_J/(K·mol_of_atoms)": 22.0}, "structure": {"cell": {"a": 5.377}, "sites": [["Cu", "3c", 0, 0.5, 0.5], ["V", "1b", 0.5, 0.5, 0.5], ["S", "4e", 0.2634, 0.2634, 0.2634]], "relaxed_in": "r²SCAN", "starting_structure": "a measured one from the Crystallography Open Database"}, "notes_on_the_results": {"notes": ["Harmonic phonons in the learned potential PET-OMAD, which learned PBEsol, from moving each atom in a supercell at least 18 Å across. The potential itself relaxed the crystal, to 18.83 Å³ per atom, and every value here is for that structure, which DFT didn't relax. The potential has no electric fields, so a polar insulator's LO–TO splitting is missing, and the top of its spectrum may be too low.", "Stability: no mode is imaginary at the wavevectors that were calculated, and the interpolation finds none between them, though it can miss a weak instability to a uniform strain.", "At Γ the optical modes are at 93 (×3), 165 (×3), 211 (×3), 275 (×3), 289 (×3), 310 (×2), 386 and 440 (×3) cm⁻¹. The whole spectrum's top is 452 cm⁻¹.", "On the zone's boundary, where a wave doubles the cell, the lowest mode at each point is 47 cm⁻¹ at M, 47 cm⁻¹ at X and 52 cm⁻¹ at R. The softest has 73% of its kinetic energy on Cu and 27% on S. Cu moves furthest.", "Branches, with each element's share of their kinetic energy: 6 from 0 to 118 cm⁻¹ (70% Cu, 25% S); 3 from 148 to 199 cm⁻¹ (86% Cu); 3 from 208 to 213 cm⁻¹ (37% S, 32% Cu, 31% V); 8 from 264 to 319 cm⁻¹ (85% S, 15% Cu); 1 from 374 to 386 cm⁻¹ (99% S); 3 from 440 to 452 cm⁻¹ (52% V, 46% S). The widest gap between them spans 55 cm⁻¹. The lowest gap runs from 118 to 148 cm⁻¹, and the frequency of its upper edge is 1.26 times that of its lower edge.", "The mean frequency is 235 cm⁻¹. By element it is 148 for Cu, 320 for V and 279 for S. At 298 K the root-mean-square displacement along one axis is 0.112 Å for Cu, 0.078 Å for V and 0.098 Å for S.", "The zero-point energy is 43.7 meV per atom, and the vibrational free energy, with it, is 2 meV per atom at 298 K, −112 at 600 K and −322 at 1000 K. At 298 K the entropy is 27.6 and the heat capacity at constant volume 22.0 J/(K·mol of atoms), which is 88% of 3R. These leave out anharmonicity, thermal expansion and any part of the electrons or spins.", "Along (ζ, 0, 0), ζ = 0: 0 (×3), 93 (×3), 165 (×3), 210 (×3), 275 (×3), 289 (×3), 310 (×2), 386, 440 (×3); ζ = 1/8*: 17 (×2), 38, 92 (×2), 93, 164 (×2), 166, 210, 211 (×2), 274 (×2), 276, 290, 290 (×2), 309, 309, 385, 440 (×2), 442; ζ = 1/4*: 32 (×2), 71, 90 (×2), 95, 163 (×2), 168, 210, 211 (×2), 272 (×2), 277, 293, 293 (×2), 307, 308, 383, 441 (×2), 445; ζ = 3/8*: 43 (×2), 87 (×2), 94, 97, 162 (×2), 170, 209, 211 (×2), 270 (×2), 279, 295 (×2), 295, 305, 306, 382, 441 (×2), 447; ζ = 1/2: 47 (×2), 86 (×2), 97, 103, 162 (×2), 171, 208, 211 (×2), 270 (×2), 280, 295 (×2), 296, 304, 305, 381, 441 (×2), 447.", "Along (ζ, ζ, 0), ζ = 0: as above; ζ = 1/8*: 24, 34, 47, 91, 92, 94, 164, 164, 166, 210, 211, 211, 273, 274, 275, 291, 291, 292, 309 (×2), 384, 441, 441, 443; ζ = 1/4: 47, 59, 81, 86, 91, 97, 161, 162, 172, 209, 211, 211, 269, 274, 275, 292, 295, 297, 306, 308, 381, 441, 443, 447; ζ = 3/8*: 56, 67, 86, 91, 101, 105, 155, 161, 180, 208, 209, 212, 265, 274, 275, 290, 297, 300, 309, 310, 379, 443, 446, 448; ζ = 1/2: 47, 79, 86 (×2), 109 (×2), 151, 161, 185, 208 (×2), 212, 264, 275 (×2), 289, 296, 301, 311 (×2), 378, 444, 448 (×2).", "Along (ζ, ζ, ζ), ζ = 0: as above; ζ = 1/8*: 37 (×2), 55, 89, 93 (×2), 164 (×2), 167, 210 (×2), 211, 273 (×2), 274, 292 (×2), 293, 308 (×2), 384, 441 (×2), 444; ζ = 1/4*: 60 (×2), 77, 95, 98 (×2), 160 (×2), 176, 210 (×2), 213, 271 (×2), 272, 292 (×2), 303, 310 (×2), 379, 444 (×2), 448; ζ = 3/8*: 59 (×2), 61, 110 (×2), 113, 153 (×2), 190, 209 (×2), 212, 269 (×2), 269, 288 (×2), 314, 316 (×2), 376, 450 (×2), 451; ζ = 1/2: 52 (×3), 118 (×3), 148 (×2), 199, 210 (×3), 268 (×3), 286 (×2), 319 (×3), 374, 452 (×3)."]}, "run_times": {"this_calculation": ["The learned potential PET-OMAD, relaxation, and finite-displacement phonons in a supercell (256 atoms, 48 displacements): 49 s on 4 vCPUs (AMD EPYC).", "phonopy, phonon spectrum and thermal properties from given force constants (8 atoms): 2 s on 4 vCPUs (Intel Xeon).", "phonopy, phonon dispersion from given force constants (8 atoms): 1 s on 4 vCPUs (Intel Xeon).", "Together these used 3.5 vCPU-minutes."]}}